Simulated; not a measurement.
{"formula": "Ta4Ru5Ga", "space_group": "P4/mmm", "property": "electric field gradients and quadrupole couplings", "method": {"name": "r²SCAN", "program": "dft", "known_error": "In our tests on 74 crystals, none a known magnet or with a U, 83 quadrupole couplings lay typically 10% from the measured ones, but small ones can be far off, and in four salts with nearly degenerate d orbitals Fe's Mössbauer splittings were mostly 1.6 to 3 times too large."}, "notes": ["The gradients are for atoms at rest. Vzz is the tensor's principal value of largest size. A coupling is the size of eQVzz/h, for the isotope's tabulated quadrupole moment Q (Stone, IAEA, INDC(NDS)-0833, 2021). A site's number counts its element's sites in the structure's order.", "Spin–orbit coupling is left out, which can move the gradients at and beside Ta. In our tests it moved some heavy elements' by next to nothing, and Bi's in Bi₂Se₃ by over half.", "The gradients are those of the magnetic state, whose order, uneven filling of the orbitals or slight distortion can give a site a gradient or an asymmetry that the structure's symmetry forbids. Where it makes a site's atoms differ, the largest is given. An NQR line leaves out the hyperfine field of that order, which would split it."], "caution": "Some of these results are doubtful; see the notes after them.", "values": {"sites": {"Ta1": {"Vzz_1e21_V_per_m2": 1.38, "asymmetry": 0.0, "isotope": "181Ta", "quadrupole_coupling_size_MHz": 106, "highest_NQR_line_MHz": 22.6}, "Ta2": {"Vzz_1e21_V_per_m2": 9.49, "asymmetry": 0.0, "isotope": "181Ta", "quadrupole_coupling_size_MHz": 728, "highest_NQR_line_MHz": 156}, "Ru1": {"Vzz_1e21_V_per_m2": 2.74, "asymmetry": 0.0, "isotope": "101Ru", "quadrupole_coupling_size_MHz": 30.5, "highest_NQR_line_MHz": 9.15}, "Ru2": {"Vzz_1e21_V_per_m2": -1.22, "asymmetry": 0.0, "isotope": "101Ru", "quadrupole_coupling_size_MHz": 13.5, "highest_NQR_line_MHz": 4.06}, "Ru3": {"Vzz_1e21_V_per_m2": -4.23, "asymmetry": 0.0, "isotope": "101Ru", "quadrupole_coupling_size_MHz": 47.1, "highest_NQR_line_MHz": 14.1}, "Ga": {"Vzz_1e21_V_per_m2": -3.03, "asymmetry": 0.0, "Vzz_axis": "along c", "isotope": "69Ga", "quadrupole_coupling_size_MHz": 12.5, "highest_NQR_line_MHz": 6.26}}}, "structure": {"cell": {"a": 3.079, "c": 16.138}, "sites": [["Ta", "2g", 0, 0, 0.1046], ["Ta", "2g", 0, 0, 0.3108], ["Ru", "1c", 0.5, 0.5, 0], ["Ru", "2h", 0.5, 0.5, 0.2126], ["Ru", "2h", 0.5, 0.5, 0.4067], ["Ga", "1b", 0, 0, 0.5]], "relaxed_in": "r²SCAN", "starting_structure": "a calculated one from the Alexandria database"}, "ground_state": {"method": "r²SCAN", "program": "dft", "energy_above_hull_meV_per_atom": 89, "magnetic_order": "ferromagnetic", "kind_of_order_is_decided_in_this_method": false}, "notes_on_the_results": {"notes": ["By Löwdin's projections, Ga's p orbital along the axis of Vzz holds 0.87 electrons, and the two across it 0.74 each on average. These counts move charge from anions to cations, so they compare only between sites with like neighbours, and to about 0.03 electron. In our tests an imbalance of under 0.2 electron followed the gradient poorly.", "At Ta1, Ta2, Ru1, Ru2 and Ru3, a coarser mesh of k-points may change the gradient by up to a quarter, or by 0.04 × 10²¹ V/m² where it is small.", "The remaining notes are on the crystal's structure and ground state.", "The magnetic order is undecided, since the lowest states are too close to rank with confidence. DFT often gives a metal weak moments that the real one lacks, so this one's may not be real."]}, "run_times": {"this_property": ["r²SCAN single point with electric field gradients, 2 runs (10 atoms, spin-polarised): 40 s (1,350 k-points) and 65 s (2,646 k-points) on 16 vCPUs (AMD EPYC).", "r²SCAN single point (10 atoms, 576 k-points, spin-polarised): 89 s on 4 vCPUs (AMD EPYC).", "Together these used 34 vCPU-minutes."]}}